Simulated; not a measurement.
{"formula": "Rb4RaCl6", "space_group": "Cmcm", "property": "electric field gradients and quadrupole couplings", "method": {"name": "r²SCAN+rVV10", "program": "dft", "known_error": "In our tests on 74 crystals, 83 quadrupole couplings of various elements lay typically 10% from the measured ones, and within 25% four times in five, though small ones can be far off."}, "notes": ["The gradients are for atoms at rest. Vzz is the tensor's principal value of largest size. A coupling is the size of eQVzz/h, for the isotope's tabulated quadrupole moment Q (Stone, IAEA, INDC(NDS)-0833, 2021). A site's number counts its element's sites in the structure's order.", "We haven't compared a gradient at Ra with measurement, so the known error doesn't cover it.", "The values leave out spin–orbit coupling.", "The remaining notes are on the crystal's structure and ground state.", "Nearly all the compounds of Ra from which the hull is built are copies of like elements' compounds, so a missing competing phase is likelier than usual.", "The gap of a halide in r²SCAN+rVV10 is typically 25 to 35% too narrow, by our tests."], "caution": "Some of these results are doubtful; see the notes after them.", "structure": {"cell": {"a": 4.527, "b": 15.322, "c": 22.156}, "sites": [["Rb", "8f", 0, 0.0868, 0.1326], ["Rb", "8f", 0, 0.3571, 0.039], ["Ra", "4c", 0, 0.8368, 0.25], ["Cl", "4a", 0, 0, 0], ["Cl", "4c", 0, 0.1979, 0.25], ["Cl", "8f", 0, 0.2664, 0.5996], ["Cl", "8f", 0, 0.4396, 0.1701]], "relaxed_in": "r²SCAN+rVV10", "starting_structure": "a guess, made by putting other elements into another crystal's structure, with its cell estimated from like compounds, by learned potentials and a fit to DFT's volumes"}, "values": {"sites": {"Rb1": {"Vzz_1e21_V_per_m2": -3.22, "asymmetry": 0.18, "isotope": "87Rb", "quadrupole_coupling_size_MHz": 10.4, "highest_NQR_line_MHz": 5.23}, "Rb2": {"Vzz_1e21_V_per_m2": -1.51, "asymmetry": 0.48, "isotope": "87Rb", "quadrupole_coupling_size_MHz": 4.88, "highest_NQR_line_MHz": 2.53}, "Ra": {"Vzz_1e21_V_per_m2": -18.5, "asymmetry": 0.51}, "Cl1": {"Vzz_1e21_V_per_m2": -0.59, "asymmetry": 0.98, "isotope": "35Cl", "quadrupole_coupling_size_MHz": 1.17, "highest_NQR_line_MHz": 0.671}, "Cl2": {"Vzz_1e21_V_per_m2": -2.01, "asymmetry": 0.16, "Vzz_axis": "along c", "isotope": "35Cl", "quadrupole_coupling_size_MHz": 3.98, "highest_NQR_line_MHz": 2.0}, "Cl3": {"Vzz_1e21_V_per_m2": 1.65, "asymmetry": 0.37, "Vzz_axis": "towards a neighbouring Rb", "isotope": "35Cl", "quadrupole_coupling_size_MHz": 3.26, "highest_NQR_line_MHz": 1.67}, "Cl4": {"Vzz_1e21_V_per_m2": -2.9, "asymmetry": 0.35, "Vzz_axis": "towards a neighbouring Rb", "isotope": "35Cl", "quadrupole_coupling_size_MHz": 5.73, "highest_NQR_line_MHz": 2.92}}}, "ground_state": {"method": "r²SCAN+rVV10", "program": "dft", "energy_above_hull_meV_per_atom": 45, "magnetic_order": "none"}, "notes_on_the_results": {"notes": ["By Löwdin's projections, Cl2's p orbital along the axis of Vzz holds 1.90 electrons, and the two across it 1.86 each on average; Cl3's p orbital along the axis of Vzz holds 1.90 electrons, and the two across it 1.93 each on average; Cl4's p orbital along the axis of Vzz holds 1.91 electrons, and the two across it 1.87 each on average. These counts move charge from anions to cations, so they compare only between sites with like neighbours, and to about 0.03 electron. In our tests an imbalance of under 0.2 electron followed the gradient poorly.", "Where the asymmetry is near 1, Vzz's sign and axis say little."]}, "run_times": {"this_property": ["r²SCAN+rVV10 single point with electric field gradients (22 atoms, 54 k-points): 28 s on 16 vCPUs (Intel Xeon).", "r²SCAN+rVV10 single point (22 atoms, 54 k-points): 26 s on 16 vCPUs (Intel Xeon).", "Together these used 14 vCPU-minutes."]}}